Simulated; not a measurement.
{"series": "Ga on the As site of GaAs in a stack of In₀.₅Ga₀.₅P on GaAs(001), by its depth at interface 1, the (001) interface of GaAs under In₀.₅Ga₀.₅P", "what_changes": "its depth, and with it the local bonds and strain, and the potential of any built-in field, which in a glass is an accident of this small cell", "about": "These values are gathered from the members' own records, and the series may have further members that aren't given here. A pair of members is compared in the methods that have both. The methods disagree on it if two put it in opposite orders, each by more than any stated margin, and it's otherwise too close to tell if one is within that margin. Signs are counted likewise. A percentage is null where the mean size is within the margin. Agreement between methods doesn't show that they're right.", "quantities": [{"quantity": "the level +2/+1, in eV over the valence edge of GaAs", "methods_and_checks": ["Plane-wave PAW DFT, with waves that fade out about a cutoff of 510 eV and end at 561, the one k-point (¼, ¼, ¼) and 0.01 eV of Gaussian smearing. The meta-GGA r²SCAN and the screened hybrid HSE06 each relaxed all the atoms, at a fixed lattice. Each cell is a periodic stack of 200 to 350 atoms or so, and a charge's images are corrected for in a model of layered dielectrics. Each charge has the lowest form that a search found near that site with the charge kept at the defect. Where a level lies outside the stack's gap, one of its charges is only metastable, and may lie several eV over a form that gives its carrier to the bands. A layer's band edges are calculated apart, in the same functional on a k-mesh, and lined up by the potential at its inner atoms. They are the bulk material's, and lack a thin layer's confinement, though a monolayer's are those of the lone sheet. A crystal's have r²SCAN's shift from spin–orbit coupling, which nothing else has, and a glass's lie in the tails of its bands. Against 10 measured levels of dangling bonds at Si and SiC under SiO₂, HSE06 was 0.58 eV off on average (28% of the gap). That failed our check, as it did no better between like cases than predicting no change. On Si its +1/0 levels were on average 0.31 eV too low (28%), and its 0/−1 levels 0.13 eV too high (12%). On SiC those of a C adatom over a second-layer C, which may not be the measured centre, were 2.01 eV too high (62%). Against 46 measured levels of main-group defects in bulk crystals, placed in the middle of such stacks' channels, HSE06 gave a value for 43, and was 0.13 eV off on average (7% of the gap). That missed our marks, but beat predicting no change between like cases. Against 24 measured levels of transition metals placed likewise, HSE06 was 0.18 eV off on average (13% of the gap). That passed our check. Against 7 measured valence offsets of heterojunctions, HSE06 was 0.12 eV off on average (23% of their size). That missed our marks, but beat predicting no change between like cases. HSE06's isotropic hyperfine couplings were a median of 22% from 9 measured ones. That missed our marks, but beat predicting no change between like cases."], "members": [{"member": "7.9 Å into the GaAs from interface 1, the (001) interface of GaAs under In₀.₅Ga₀.₅P (at As57, which was bonded to four Ga)", "note": "A cell of twice the area moves HSE06's energy of charge +2 by +0.27 eV, +1 by +0.23 eV and 0 by +0.20 eV, so the values aren't converged to better than that.", "HSE06": -0.22, "HISS": -0.19, "TASK": -0.4}, {"member": "5.0 Å into the GaAs from interface 1, the (001) interface of GaAs under In₀.₅Ga₀.₅P (at As73, which was bonded to four Ga)", "note": "A cell of twice the area moves HSE06's energy of charge +2 by +0.27 eV, +1 by +0.23 eV and 0 by +0.22 eV, so the values aren't converged to better than that.", "HSE06": -0.24, "HISS": -0.21, "TASK": -0.42}, {"member": "2.2 Å into the GaAs from interface 1, the (001) interface of GaAs under In₀.₅Ga₀.₅P (at As89, which was bonded to four Ga)", "note": "A cell of twice the area moves HSE06's energy of charge +2 by +0.25 eV, +1 by +0.19 eV and 0 by +0.21 eV, so the values aren't converged to better than that.", "HSE06": -0.26, "HISS": -0.22, "TASK": -0.44}], "agreement": {"margin": 0.05, "HISS against HSE06": {"on_each_member's_sign": {"agree": 3, "disagree": 0}, "on_each_pair's_order": {"agree": 0, "disagree": 0, "too_close_to_tell": 3}, "mean_difference": 0.0333, "mean_absolute_difference_as_percent_of_the_mean_size": 13.9, "mean_absolute_difference_in_changes_between_members_as_percent_of_their_mean_size": null}, "TASK against HSE06": {"on_each_member's_sign": {"agree": 3, "disagree": 0}, "on_each_pair's_order": {"agree": 0, "disagree": 0, "too_close_to_tell": 3}, "mean_difference": -0.18, "mean_absolute_difference_as_percent_of_the_mean_size": 75.0, "mean_absolute_difference_in_changes_between_members_as_percent_of_their_mean_size": null}}}, {"quantity": "the level +1/0, in eV over the valence edge of GaAs", "methods_and_checks": ["Plane-wave PAW DFT, with waves that fade out about a cutoff of 510 eV and end at 561, the one k-point (¼, ¼, ¼) and 0.01 eV of Gaussian smearing. The meta-GGA r²SCAN and the screened hybrid HSE06 each relaxed all the atoms, at a fixed lattice. Each cell is a periodic stack of 200 to 350 atoms or so, and a charge's images are corrected for in a model of layered dielectrics. Each charge has the lowest form that a search found near that site with the charge kept at the defect. Where a level lies outside the stack's gap, one of its charges is only metastable, and may lie several eV over a form that gives its carrier to the bands. A layer's band edges are calculated apart, in the same functional on a k-mesh, and lined up by the potential at its inner atoms. They are the bulk material's, and lack a thin layer's confinement, though a monolayer's are those of the lone sheet. A crystal's have r²SCAN's shift from spin–orbit coupling, which nothing else has, and a glass's lie in the tails of its bands. Against 10 measured levels of dangling bonds at Si and SiC under SiO₂, HSE06 was 0.58 eV off on average (28% of the gap). That failed our check, as it did no better between like cases than predicting no change. On Si its +1/0 levels were on average 0.31 eV too low (28%), and its 0/−1 levels 0.13 eV too high (12%). On SiC those of a C adatom over a second-layer C, which may not be the measured centre, were 2.01 eV too high (62%). Against 46 measured levels of main-group defects in bulk crystals, placed in the middle of such stacks' channels, HSE06 gave a value for 43, and was 0.13 eV off on average (7% of the gap). That missed our marks, but beat predicting no change between like cases. Against 24 measured levels of transition metals placed likewise, HSE06 was 0.18 eV off on average (13% of the gap). That passed our check. Against 7 measured valence offsets of heterojunctions, HSE06 was 0.12 eV off on average (23% of their size). That missed our marks, but beat predicting no change between like cases. HSE06's isotropic hyperfine couplings were a median of 22% from 9 measured ones. That missed our marks, but beat predicting no change between like cases."], "members": [{"member": "7.9 Å into the GaAs from interface 1, the (001) interface of GaAs under In₀.₅Ga₀.₅P (at As57, which was bonded to four Ga)", "note": "A cell of twice the area moves HSE06's energy of charge +2 by +0.27 eV, +1 by +0.23 eV and 0 by +0.20 eV, so the values aren't converged to better than that.", "HSE06": 0.03, "HISS": 0.19, "TASK": -0.11, "r²SCAN": -0.13}, {"member": "5.0 Å into the GaAs from interface 1, the (001) interface of GaAs under In₀.₅Ga₀.₅P (at As73, which was bonded to four Ga)", "note": "A cell of twice the area moves HSE06's energy of charge +2 by +0.27 eV, +1 by +0.23 eV and 0 by +0.22 eV, so the values aren't converged to better than that.", "HSE06": -0.01, "HISS": 0.08, "TASK": -0.14, "r²SCAN": -0.14}, {"member": "2.2 Å into the GaAs from interface 1, the (001) interface of GaAs under In₀.₅Ga₀.₅P (at As89, which was bonded to four Ga)", "note": "A cell of twice the area moves HSE06's energy of charge +2 by +0.25 eV, +1 by +0.19 eV and 0 by +0.21 eV, so the values aren't converged to better than that.", "HSE06": -0.01, "HISS": 0.08, "TASK": -0.14, "r²SCAN": -0.15}], "agreement": {"margin": 0.05, "HISS against HSE06": {"on_each_member's_sign": {"agree": 0, "disagree": 0, "too_close_to_tell": 3}, "on_each_pair's_order": {"agree": 0, "disagree": 0, "too_close_to_tell": 3}, "mean_difference": 0.113, "mean_absolute_difference_as_percent_of_the_mean_size": null, "mean_absolute_difference_in_changes_between_members_as_percent_of_their_mean_size": null}, "TASK against HSE06": {"on_each_member's_sign": {"agree": 0, "disagree": 0, "too_close_to_tell": 3}, "on_each_pair's_order": {"agree": 0, "disagree": 0, "too_close_to_tell": 3}, "mean_difference": -0.133, "mean_absolute_difference_as_percent_of_the_mean_size": null, "mean_absolute_difference_in_changes_between_members_as_percent_of_their_mean_size": null}, "r²SCAN against HSE06": {"on_each_member's_sign": {"agree": 0, "disagree": 0, "too_close_to_tell": 3}, "on_each_pair's_order": {"agree": 0, "disagree": 0, "too_close_to_tell": 3}, "mean_difference": -0.143, "mean_absolute_difference_as_percent_of_the_mean_size": null, "mean_absolute_difference_in_changes_between_members_as_percent_of_their_mean_size": null}}}, {"quantity": "the level 0/−1, in eV over the valence edge of GaAs", "methods_and_checks": ["Plane-wave PAW DFT, with waves that fade out about a cutoff of 510 eV and end at 561, the one k-point (¼, ¼, ¼) and 0.01 eV of Gaussian smearing. The meta-GGA r²SCAN and the screened hybrid HSE06 each relaxed all the atoms, at a fixed lattice. Each cell is a periodic stack of 200 to 350 atoms or so, and a charge's images are corrected for in a model of layered dielectrics. Each charge has the lowest form that a search found near that site with the charge kept at the defect. Where a level lies outside the stack's gap, one of its charges is only metastable, and may lie several eV over a form that gives its carrier to the bands. A layer's band edges are calculated apart, in the same functional on a k-mesh, and lined up by the potential at its inner atoms. They are the bulk material's, and lack a thin layer's confinement, though a monolayer's are those of the lone sheet. A crystal's have r²SCAN's shift from spin–orbit coupling, which nothing else has, and a glass's lie in the tails of its bands. Against 10 measured levels of dangling bonds at Si and SiC under SiO₂, HSE06 was 0.58 eV off on average (28% of the gap). That failed our check, as it did no better between like cases than predicting no change. On Si its +1/0 levels were on average 0.31 eV too low (28%), and its 0/−1 levels 0.13 eV too high (12%). On SiC those of a C adatom over a second-layer C, which may not be the measured centre, were 2.01 eV too high (62%). Against 46 measured levels of main-group defects in bulk crystals, placed in the middle of such stacks' channels, HSE06 gave a value for 43, and was 0.13 eV off on average (7% of the gap). That missed our marks, but beat predicting no change between like cases. Against 24 measured levels of transition metals placed likewise, HSE06 was 0.18 eV off on average (13% of the gap). That passed our check. Against 7 measured valence offsets of heterojunctions, HSE06 was 0.12 eV off on average (23% of their size). That missed our marks, but beat predicting no change between like cases. HSE06's isotropic hyperfine couplings were a median of 22% from 9 measured ones. That missed our marks, but beat predicting no change between like cases."], "members": [{"member": "7.9 Å into the GaAs from interface 1, the (001) interface of GaAs under In₀.₅Ga₀.₅P (at As57, which was bonded to four Ga)", "note": "A cell of twice the area moves HSE06's energy of charge +2 by +0.27 eV, +1 by +0.23 eV and 0 by +0.20 eV, so the values aren't converged to better than that.", "HSE06": 0.4, "HISS": 0.48, "TASK": 0.26, "r²SCAN": 0.2}, {"member": "5.0 Å into the GaAs from interface 1, the (001) interface of GaAs under In₀.₅Ga₀.₅P (at As73, which was bonded to four Ga)", "note": "A cell of twice the area moves HSE06's energy of charge +2 by +0.27 eV, +1 by +0.23 eV and 0 by +0.22 eV, so the values aren't converged to better than that.", "HSE06": 0.43, "HISS": 0.58, "TASK": 0.29, "r²SCAN": 0.2}, {"member": "2.2 Å into the GaAs from interface 1, the (001) interface of GaAs under In₀.₅Ga₀.₅P (at As89, which was bonded to four Ga)", "note": "A cell of twice the area moves HSE06's energy of charge +2 by +0.25 eV, +1 by +0.19 eV and 0 by +0.21 eV, so the values aren't converged to better than that.", "HSE06": 0.43, "HISS": 0.57, "TASK": 0.29, "r²SCAN": 0.2}], "agreement": {"margin": 0.05, "HISS against HSE06": {"on_each_member's_sign": {"agree": 3, "disagree": 0}, "on_each_pair's_order": {"agree": 0, "disagree": 0, "too_close_to_tell": 3}, "mean_difference": 0.123, "mean_absolute_difference_as_percent_of_the_mean_size": 29.4, "mean_absolute_difference_in_changes_between_members_as_percent_of_their_mean_size": null}, "TASK against HSE06": {"on_each_member's_sign": {"agree": 3, "disagree": 0}, "on_each_pair's_order": {"agree": 0, "disagree": 0, "too_close_to_tell": 3}, "mean_difference": -0.14, "mean_absolute_difference_as_percent_of_the_mean_size": 33.3, "mean_absolute_difference_in_changes_between_members_as_percent_of_their_mean_size": null}, "r²SCAN against HSE06": {"on_each_member's_sign": {"agree": 3, "disagree": 0}, "on_each_pair's_order": {"agree": 0, "disagree": 0, "too_close_to_tell": 3}, "mean_difference": -0.22, "mean_absolute_difference_as_percent_of_the_mean_size": 52.4, "mean_absolute_difference_in_changes_between_members_as_percent_of_their_mean_size": null}}}, {"quantity": "the level −1/−2, in eV over the valence edge of GaAs", "methods_and_checks": ["Plane-wave PAW DFT, with waves that fade out about a cutoff of 510 eV and end at 561, the one k-point (¼, ¼, ¼) and 0.01 eV of Gaussian smearing. The meta-GGA r²SCAN and the screened hybrid HSE06 each relaxed all the atoms, at a fixed lattice. Each cell is a periodic stack of 200 to 350 atoms or so, and a charge's images are corrected for in a model of layered dielectrics. Each charge has the lowest form that a search found near that site with the charge kept at the defect. Where a level lies outside the stack's gap, one of its charges is only metastable, and may lie several eV over a form that gives its carrier to the bands. A layer's band edges are calculated apart, in the same functional on a k-mesh, and lined up by the potential at its inner atoms. They are the bulk material's, and lack a thin layer's confinement, though a monolayer's are those of the lone sheet. A crystal's have r²SCAN's shift from spin–orbit coupling, which nothing else has, and a glass's lie in the tails of its bands. Against 10 measured levels of dangling bonds at Si and SiC under SiO₂, HSE06 was 0.58 eV off on average (28% of the gap). That failed our check, as it did no better between like cases than predicting no change. On Si its +1/0 levels were on average 0.31 eV too low (28%), and its 0/−1 levels 0.13 eV too high (12%). On SiC those of a C adatom over a second-layer C, which may not be the measured centre, were 2.01 eV too high (62%). Against 46 measured levels of main-group defects in bulk crystals, placed in the middle of such stacks' channels, HSE06 gave a value for 43, and was 0.13 eV off on average (7% of the gap). That missed our marks, but beat predicting no change between like cases. Against 24 measured levels of transition metals placed likewise, HSE06 was 0.18 eV off on average (13% of the gap). That passed our check. Against 7 measured valence offsets of heterojunctions, HSE06 was 0.12 eV off on average (23% of their size). That missed our marks, but beat predicting no change between like cases. HSE06's isotropic hyperfine couplings were a median of 22% from 9 measured ones. That missed our marks, but beat predicting no change between like cases."], "members": [{"member": "7.9 Å into the GaAs from interface 1, the (001) interface of GaAs under In₀.₅Ga₀.₅P (at As57, which was bonded to four Ga)", "note": "A cell of twice the area moves HSE06's energy of charge +2 by +0.27 eV, +1 by +0.23 eV and 0 by +0.20 eV, so the values aren't converged to better than that.", "HISS": 0.9}, {"member": "5.0 Å into the GaAs from interface 1, the (001) interface of GaAs under In₀.₅Ga₀.₅P (at As73, which was bonded to four Ga)", "note": "A cell of twice the area moves HSE06's energy of charge +2 by +0.27 eV, +1 by +0.23 eV and 0 by +0.22 eV, so the values aren't converged to better than that."}, {"member": "2.2 Å into the GaAs from interface 1, the (001) interface of GaAs under In₀.₅Ga₀.₅P (at As89, which was bonded to four Ga)", "note": "A cell of twice the area moves HSE06's energy of charge +2 by +0.25 eV, +1 by +0.19 eV and 0 by +0.21 eV, so the values aren't converged to better than that.", "HSE06": 0.78, "TASK": 0.71, "r²SCAN": 0.58}]}, {"quantity": "the formation energy of charge +2, in eV, with atoms exchanged with their elements and the Fermi level at the valence edge of GaAs", "methods_and_checks": ["Plane-wave PAW DFT, with waves that fade out about a cutoff of 510 eV and end at 561, the one k-point (¼, ¼, ¼) and 0.01 eV of Gaussian smearing. The meta-GGA r²SCAN and the screened hybrid HSE06 each relaxed all the atoms, at a fixed lattice. Each cell is a periodic stack of 200 to 350 atoms or so, and a charge's images are corrected for in a model of layered dielectrics. Each charge has the lowest form that a search found near that site with the charge kept at the defect. Where a level lies outside the stack's gap, one of its charges is only metastable, and may lie several eV over a form that gives its carrier to the bands. A layer's band edges are calculated apart, in the same functional on a k-mesh, and lined up by the potential at its inner atoms. They are the bulk material's, and lack a thin layer's confinement, though a monolayer's are those of the lone sheet. A crystal's have r²SCAN's shift from spin–orbit coupling, which nothing else has, and a glass's lie in the tails of its bands. Against 10 measured levels of dangling bonds at Si and SiC under SiO₂, HSE06 was 0.58 eV off on average (28% of the gap). That failed our check, as it did no better between like cases than predicting no change. On Si its +1/0 levels were on average 0.31 eV too low (28%), and its 0/−1 levels 0.13 eV too high (12%). On SiC those of a C adatom over a second-layer C, which may not be the measured centre, were 2.01 eV too high (62%). Against 46 measured levels of main-group defects in bulk crystals, placed in the middle of such stacks' channels, HSE06 gave a value for 43, and was 0.13 eV off on average (7% of the gap). That missed our marks, but beat predicting no change between like cases. Against 24 measured levels of transition metals placed likewise, HSE06 was 0.18 eV off on average (13% of the gap). That passed our check. Against 7 measured valence offsets of heterojunctions, HSE06 was 0.12 eV off on average (23% of their size). That missed our marks, but beat predicting no change between like cases. HSE06's isotropic hyperfine couplings were a median of 22% from 9 measured ones. That missed our marks, but beat predicting no change between like cases."], "members": [{"member": "7.9 Å into the GaAs from interface 1, the (001) interface of GaAs under In₀.₅Ga₀.₅P (at As57, which was bonded to four Ga)", "note": "A cell of twice the area moves HSE06's energy of charge +2 by +0.27 eV, +1 by +0.23 eV and 0 by +0.20 eV, so the values aren't converged to better than that.", "HSE06": 2.81, "HISS": 2.87}, {"member": "5.0 Å into the GaAs from interface 1, the (001) interface of GaAs under In₀.₅Ga₀.₅P (at As73, which was bonded to four Ga)", "note": "A cell of twice the area moves HSE06's energy of charge +2 by +0.27 eV, +1 by +0.23 eV and 0 by +0.22 eV, so the values aren't converged to better than that.", "HSE06": 2.84, "HISS": 2.9}, {"member": "2.2 Å into the GaAs from interface 1, the (001) interface of GaAs under In₀.₅Ga₀.₅P (at As89, which was bonded to four Ga)", "note": "A cell of twice the area moves HSE06's energy of charge +2 by +0.25 eV, +1 by +0.19 eV and 0 by +0.21 eV, so the values aren't converged to better than that.", "HSE06": 2.87, "HISS": 2.94}], "agreement": {"margin": 0.05, "HISS against HSE06": {"on_each_member's_sign": {"agree": 3, "disagree": 0}, "on_each_pair's_order": {"agree": 1, "disagree": 0, "too_close_to_tell": 2}, "mean_difference": 0.0633, "mean_absolute_difference_as_percent_of_the_mean_size": 2.2, "mean_absolute_difference_in_changes_between_members_as_percent_of_their_mean_size": null}}}, {"quantity": "the formation energy of charge +1, in eV, with atoms exchanged with their elements and the Fermi level at the valence edge of GaAs", "methods_and_checks": ["Plane-wave PAW DFT, with waves that fade out about a cutoff of 510 eV and end at 561, the one k-point (¼, ¼, ¼) and 0.01 eV of Gaussian smearing. The meta-GGA r²SCAN and the screened hybrid HSE06 each relaxed all the atoms, at a fixed lattice. Each cell is a periodic stack of 200 to 350 atoms or so, and a charge's images are corrected for in a model of layered dielectrics. Each charge has the lowest form that a search found near that site with the charge kept at the defect. Where a level lies outside the stack's gap, one of its charges is only metastable, and may lie several eV over a form that gives its carrier to the bands. A layer's band edges are calculated apart, in the same functional on a k-mesh, and lined up by the potential at its inner atoms. They are the bulk material's, and lack a thin layer's confinement, though a monolayer's are those of the lone sheet. A crystal's have r²SCAN's shift from spin–orbit coupling, which nothing else has, and a glass's lie in the tails of its bands. Against 10 measured levels of dangling bonds at Si and SiC under SiO₂, HSE06 was 0.58 eV off on average (28% of the gap). That failed our check, as it did no better between like cases than predicting no change. On Si its +1/0 levels were on average 0.31 eV too low (28%), and its 0/−1 levels 0.13 eV too high (12%). On SiC those of a C adatom over a second-layer C, which may not be the measured centre, were 2.01 eV too high (62%). Against 46 measured levels of main-group defects in bulk crystals, placed in the middle of such stacks' channels, HSE06 gave a value for 43, and was 0.13 eV off on average (7% of the gap). That missed our marks, but beat predicting no change between like cases. Against 24 measured levels of transition metals placed likewise, HSE06 was 0.18 eV off on average (13% of the gap). That passed our check. Against 7 measured valence offsets of heterojunctions, HSE06 was 0.12 eV off on average (23% of their size). That missed our marks, but beat predicting no change between like cases. HSE06's isotropic hyperfine couplings were a median of 22% from 9 measured ones. That missed our marks, but beat predicting no change between like cases."], "members": [{"member": "7.9 Å into the GaAs from interface 1, the (001) interface of GaAs under In₀.₅Ga₀.₅P (at As57, which was bonded to four Ga)", "note": "A cell of twice the area moves HSE06's energy of charge +2 by +0.27 eV, +1 by +0.23 eV and 0 by +0.20 eV, so the values aren't converged to better than that.", "HSE06": 2.58, "HISS": 2.69, "r²SCAN": 2.51}, {"member": "5.0 Å into the GaAs from interface 1, the (001) interface of GaAs under In₀.₅Ga₀.₅P (at As73, which was bonded to four Ga)", "note": "A cell of twice the area moves HSE06's energy of charge +2 by +0.27 eV, +1 by +0.23 eV and 0 by +0.22 eV, so the values aren't converged to better than that.", "HSE06": 2.59, "HISS": 2.69, "r²SCAN": 2.52}, {"member": "2.2 Å into the GaAs from interface 1, the (001) interface of GaAs under In₀.₅Ga₀.₅P (at As89, which was bonded to four Ga)", "note": "A cell of twice the area moves HSE06's energy of charge +2 by +0.25 eV, +1 by +0.19 eV and 0 by +0.21 eV, so the values aren't converged to better than that.", "HSE06": 2.62, "HISS": 2.72, "r²SCAN": 2.55}], "agreement": {"margin": 0.05, "all methods": {"on_each_member's_sign": {"agree": 3, "disagree": 0}, "on_each_pair's_order": {"agree": 0, "disagree": 0, "too_close_to_tell": 3}}, "HISS against HSE06": {"on_each_member's_sign": {"agree": 3, "disagree": 0}, "on_each_pair's_order": {"agree": 0, "disagree": 0, "too_close_to_tell": 3}, "mean_difference": 0.103, "mean_absolute_difference_as_percent_of_the_mean_size": 4.0, "mean_absolute_difference_in_changes_between_members_as_percent_of_their_mean_size": null}, "r²SCAN against HSE06": {"on_each_member's_sign": {"agree": 3, "disagree": 0}, "on_each_pair's_order": {"agree": 0, "disagree": 0, "too_close_to_tell": 3}, "mean_difference": -0.07, "mean_absolute_difference_as_percent_of_the_mean_size": 2.7, "mean_absolute_difference_in_changes_between_members_as_percent_of_their_mean_size": null}}}, {"quantity": "the formation energy of charge 0, in eV, with atoms exchanged with their elements", "methods_and_checks": ["Plane-wave PAW DFT, with waves that fade out about a cutoff of 510 eV and end at 561, the one k-point (¼, ¼, ¼) and 0.01 eV of Gaussian smearing. The meta-GGA r²SCAN and the screened hybrid HSE06 each relaxed all the atoms, at a fixed lattice. Each cell is a periodic stack of 200 to 350 atoms or so, and a charge's images are corrected for in a model of layered dielectrics. Each charge has the lowest form that a search found near that site with the charge kept at the defect. Where a level lies outside the stack's gap, one of its charges is only metastable, and may lie several eV over a form that gives its carrier to the bands. A layer's band edges are calculated apart, in the same functional on a k-mesh, and lined up by the potential at its inner atoms. They are the bulk material's, and lack a thin layer's confinement, though a monolayer's are those of the lone sheet. A crystal's have r²SCAN's shift from spin–orbit coupling, which nothing else has, and a glass's lie in the tails of its bands. Against 10 measured levels of dangling bonds at Si and SiC under SiO₂, HSE06 was 0.58 eV off on average (28% of the gap). That failed our check, as it did no better between like cases than predicting no change. On Si its +1/0 levels were on average 0.31 eV too low (28%), and its 0/−1 levels 0.13 eV too high (12%). On SiC those of a C adatom over a second-layer C, which may not be the measured centre, were 2.01 eV too high (62%). Against 46 measured levels of main-group defects in bulk crystals, placed in the middle of such stacks' channels, HSE06 gave a value for 43, and was 0.13 eV off on average (7% of the gap). That missed our marks, but beat predicting no change between like cases. Against 24 measured levels of transition metals placed likewise, HSE06 was 0.18 eV off on average (13% of the gap). That passed our check. Against 7 measured valence offsets of heterojunctions, HSE06 was 0.12 eV off on average (23% of their size). That missed our marks, but beat predicting no change between like cases. HSE06's isotropic hyperfine couplings were a median of 22% from 9 measured ones. That missed our marks, but beat predicting no change between like cases."], "members": [{"member": "7.9 Å into the GaAs from interface 1, the (001) interface of GaAs under In₀.₅Ga₀.₅P (at As57, which was bonded to four Ga)", "note": "A cell of twice the area moves HSE06's energy of charge +2 by +0.27 eV, +1 by +0.23 eV and 0 by +0.20 eV, so the values aren't converged to better than that.", "HSE06": 2.61, "HISS": 2.88, "r²SCAN": 2.38}, {"member": "5.0 Å into the GaAs from interface 1, the (001) interface of GaAs under In₀.₅Ga₀.₅P (at As73, which was bonded to four Ga)", "note": "A cell of twice the area moves HSE06's energy of charge +2 by +0.27 eV, +1 by +0.23 eV and 0 by +0.22 eV, so the values aren't converged to better than that.", "HSE06": 2.58, "HISS": 2.77, "r²SCAN": 2.38}, {"member": "2.2 Å into the GaAs from interface 1, the (001) interface of GaAs under In₀.₅Ga₀.₅P (at As89, which was bonded to four Ga)", "note": "A cell of twice the area moves HSE06's energy of charge +2 by +0.25 eV, +1 by +0.19 eV and 0 by +0.21 eV, so the values aren't converged to better than that.", "HSE06": 2.6, "HISS": 2.8, "r²SCAN": 2.4}], "agreement": {"margin": 0.05, "all methods": {"on_each_member's_sign": {"agree": 3, "disagree": 0}, "on_each_pair's_order": {"agree": 0, "disagree": 0, "too_close_to_tell": 3}}, "HISS against HSE06": {"on_each_member's_sign": {"agree": 3, "disagree": 0}, "on_each_pair's_order": {"agree": 0, "disagree": 0, "too_close_to_tell": 3}, "mean_difference": 0.22, "mean_absolute_difference_as_percent_of_the_mean_size": 8.5, "mean_absolute_difference_in_changes_between_members_as_percent_of_their_mean_size": null}, "r²SCAN against HSE06": {"on_each_member's_sign": {"agree": 3, "disagree": 0}, "on_each_pair's_order": {"agree": 0, "disagree": 0, "too_close_to_tell": 3}, "mean_difference": -0.21, "mean_absolute_difference_as_percent_of_the_mean_size": 8.1, "mean_absolute_difference_in_changes_between_members_as_percent_of_their_mean_size": null}}}, {"quantity": "the formation energy of charge −1, in eV, with atoms exchanged with their elements and the Fermi level at the valence edge of GaAs", "methods_and_checks": ["Plane-wave PAW DFT, with waves that fade out about a cutoff of 510 eV and end at 561, the one k-point (¼, ¼, ¼) and 0.01 eV of Gaussian smearing. The meta-GGA r²SCAN and the screened hybrid HSE06 each relaxed all the atoms, at a fixed lattice. Each cell is a periodic stack of 200 to 350 atoms or so, and a charge's images are corrected for in a model of layered dielectrics. Each charge has the lowest form that a search found near that site with the charge kept at the defect. Where a level lies outside the stack's gap, one of its charges is only metastable, and may lie several eV over a form that gives its carrier to the bands. A layer's band edges are calculated apart, in the same functional on a k-mesh, and lined up by the potential at its inner atoms. They are the bulk material's, and lack a thin layer's confinement, though a monolayer's are those of the lone sheet. A crystal's have r²SCAN's shift from spin–orbit coupling, which nothing else has, and a glass's lie in the tails of its bands. Against 10 measured levels of dangling bonds at Si and SiC under SiO₂, HSE06 was 0.58 eV off on average (28% of the gap). That failed our check, as it did no better between like cases than predicting no change. On Si its +1/0 levels were on average 0.31 eV too low (28%), and its 0/−1 levels 0.13 eV too high (12%). On SiC those of a C adatom over a second-layer C, which may not be the measured centre, were 2.01 eV too high (62%). Against 46 measured levels of main-group defects in bulk crystals, placed in the middle of such stacks' channels, HSE06 gave a value for 43, and was 0.13 eV off on average (7% of the gap). That missed our marks, but beat predicting no change between like cases. Against 24 measured levels of transition metals placed likewise, HSE06 was 0.18 eV off on average (13% of the gap). That passed our check. Against 7 measured valence offsets of heterojunctions, HSE06 was 0.12 eV off on average (23% of their size). That missed our marks, but beat predicting no change between like cases. HSE06's isotropic hyperfine couplings were a median of 22% from 9 measured ones. That missed our marks, but beat predicting no change between like cases."], "members": [{"member": "7.9 Å into the GaAs from interface 1, the (001) interface of GaAs under In₀.₅Ga₀.₅P (at As57, which was bonded to four Ga)", "note": "A cell of twice the area moves HSE06's energy of charge +2 by +0.27 eV, +1 by +0.23 eV and 0 by +0.20 eV, so the values aren't converged to better than that.", "HSE06": 3.01, "HISS": 3.35, "r²SCAN": 2.58}, {"member": "5.0 Å into the GaAs from interface 1, the (001) interface of GaAs under In₀.₅Ga₀.₅P (at As73, which was bonded to four Ga)", "note": "A cell of twice the area moves HSE06's energy of charge +2 by +0.27 eV, +1 by +0.23 eV and 0 by +0.22 eV, so the values aren't converged to better than that.", "HSE06": 3.01, "HISS": 3.35, "r²SCAN": 2.58}, {"member": "2.2 Å into the GaAs from interface 1, the (001) interface of GaAs under In₀.₅Ga₀.₅P (at As89, which was bonded to four Ga)", "note": "A cell of twice the area moves HSE06's energy of charge +2 by +0.25 eV, +1 by +0.19 eV and 0 by +0.21 eV, so the values aren't converged to better than that.", "HSE06": 3.03, "HISS": 3.37, "r²SCAN": 2.6}], "agreement": {"margin": 0.05, "all methods": {"on_each_member's_sign": {"agree": 3, "disagree": 0}, "on_each_pair's_order": {"agree": 0, "disagree": 0, "too_close_to_tell": 3}}, "HISS against HSE06": {"on_each_member's_sign": {"agree": 3, "disagree": 0}, "on_each_pair's_order": {"agree": 0, "disagree": 0, "too_close_to_tell": 3}, "mean_difference": 0.34, "mean_absolute_difference_as_percent_of_the_mean_size": 11.3, "mean_absolute_difference_in_changes_between_members_as_percent_of_their_mean_size": null}, "r²SCAN against HSE06": {"on_each_member's_sign": {"agree": 3, "disagree": 0}, "on_each_pair's_order": {"agree": 0, "disagree": 0, "too_close_to_tell": 3}, "mean_difference": -0.43, "mean_absolute_difference_as_percent_of_the_mean_size": 14.3, "mean_absolute_difference_in_changes_between_members_as_percent_of_their_mean_size": null}}}, {"quantity": "the formation energy of charge −2, in eV, with atoms exchanged with their elements and the Fermi level at the valence edge of GaAs", "methods_and_checks": ["Plane-wave PAW DFT, with waves that fade out about a cutoff of 510 eV and end at 561, the one k-point (¼, ¼, ¼) and 0.01 eV of Gaussian smearing. The meta-GGA r²SCAN and the screened hybrid HSE06 each relaxed all the atoms, at a fixed lattice. Each cell is a periodic stack of 200 to 350 atoms or so, and a charge's images are corrected for in a model of layered dielectrics. Each charge has the lowest form that a search found near that site with the charge kept at the defect. Where a level lies outside the stack's gap, one of its charges is only metastable, and may lie several eV over a form that gives its carrier to the bands. A layer's band edges are calculated apart, in the same functional on a k-mesh, and lined up by the potential at its inner atoms. They are the bulk material's, and lack a thin layer's confinement, though a monolayer's are those of the lone sheet. A crystal's have r²SCAN's shift from spin–orbit coupling, which nothing else has, and a glass's lie in the tails of its bands. Against 10 measured levels of dangling bonds at Si and SiC under SiO₂, HSE06 was 0.58 eV off on average (28% of the gap). That failed our check, as it did no better between like cases than predicting no change. On Si its +1/0 levels were on average 0.31 eV too low (28%), and its 0/−1 levels 0.13 eV too high (12%). On SiC those of a C adatom over a second-layer C, which may not be the measured centre, were 2.01 eV too high (62%). Against 46 measured levels of main-group defects in bulk crystals, placed in the middle of such stacks' channels, HSE06 gave a value for 43, and was 0.13 eV off on average (7% of the gap). That missed our marks, but beat predicting no change between like cases. Against 24 measured levels of transition metals placed likewise, HSE06 was 0.18 eV off on average (13% of the gap). That passed our check. Against 7 measured valence offsets of heterojunctions, HSE06 was 0.12 eV off on average (23% of their size). That missed our marks, but beat predicting no change between like cases. HSE06's isotropic hyperfine couplings were a median of 22% from 9 measured ones. That missed our marks, but beat predicting no change between like cases."], "members": [{"member": "7.9 Å into the GaAs from interface 1, the (001) interface of GaAs under In₀.₅Ga₀.₅P (at As57, which was bonded to four Ga)", "note": "A cell of twice the area moves HSE06's energy of charge +2 by +0.27 eV, +1 by +0.23 eV and 0 by +0.20 eV, so the values aren't converged to better than that.", "HSE06": 3.77, "HISS": 4.26, "r²SCAN": 3.14}, {"member": "5.0 Å into the GaAs from interface 1, the (001) interface of GaAs under In₀.₅Ga₀.₅P (at As73, which was bonded to four Ga)", "note": "A cell of twice the area moves HSE06's energy of charge +2 by +0.27 eV, +1 by +0.23 eV and 0 by +0.22 eV, so the values aren't converged to better than that.", "HSE06": 3.78, "HISS": 4.26, "r²SCAN": 3.15}, {"member": "2.2 Å into the GaAs from interface 1, the (001) interface of GaAs under In₀.₅Ga₀.₅P (at As89, which was bonded to four Ga)", "note": "A cell of twice the area moves HSE06's energy of charge +2 by +0.25 eV, +1 by +0.19 eV and 0 by +0.21 eV, so the values aren't converged to better than that.", "HSE06": 3.81, "HISS": 4.3, "r²SCAN": 3.18}], "agreement": {"margin": 0.05, "all methods": {"on_each_member's_sign": {"agree": 3, "disagree": 0}, "on_each_pair's_order": {"agree": 0, "disagree": 0, "too_close_to_tell": 3}}, "HISS against HSE06": {"on_each_member's_sign": {"agree": 3, "disagree": 0}, "on_each_pair's_order": {"agree": 0, "disagree": 0, "too_close_to_tell": 3}, "mean_difference": 0.487, "mean_absolute_difference_as_percent_of_the_mean_size": 12.9, "mean_absolute_difference_in_changes_between_members_as_percent_of_their_mean_size": null}, "r²SCAN against HSE06": {"on_each_member's_sign": {"agree": 3, "disagree": 0}, "on_each_pair's_order": {"agree": 0, "disagree": 0, "too_close_to_tell": 3}, "mean_difference": -0.63, "mean_absolute_difference_as_percent_of_the_mean_size": 16.6, "mean_absolute_difference_in_changes_between_members_as_percent_of_their_mean_size": null}}}]}